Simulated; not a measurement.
{"film": "amorphous SiO₂", "guest": "Sn", "charge": "+1", "method": "Plane-wave PAW DFT in our DFT code, at Γ, in fixed periodic cells with one added atom of the guest. Many starts were proposed by a learned potential, and r²SCAN found every structure here, with a cutoff of 330 eV, coarse grids and a held total spin. Energies are single points at those structures, with a free spin and the program's search for lower electronic states, in r²SCAN, r²SCAN+rVV10 and PBEsol at 570 eV, and in HSE06 and DD-PBE0 at 510 eV. (The cutoffs are smooth, and the program's warnings quote their upper ends, 10% higher.) Another method may prefer another site, spin or path than r²SCAN's. DD-PBE0 is PBE0 with 1/ε∞ of exact exchange, here 0.47. A full shell with a wide gap was tested for a magnetic state only in r²SCAN. There is no spin–orbit coupling, and no thermal or zero-point term. A cell's highest filled and lowest empty Kohn–Sham levels are given where they lie at the guest, shifted for its images, which can put them outside the gap.", "cells": "The film is modelled by 6 periodic cells, with no surface, which were chosen from 12 for a low energy, a wide gap and few dangling bonds. First the learned potential PET-MAD-S 1.6 quenched them from the melt at a median rate of about 80 K/ps, with springs to keep hot anions from pairing. r²SCAN, in an earlier build of our DFT code, then aged each by keeping whichever of over 100 local disturbances lowered it, and r²SCAN+rVV10 relaxed it to zero stress. This record uses 4 of them.", "check_against_measurements": "This missed its check. In SiO₂, r²SCAN's barriers of Na⁺ and Cu⁺ are 32% and 19% under those from transit times in thermal oxide: 0.66 eV (Stagg, Appl. Phys. Lett., 1977) and 0.93 ± 0.2 eV (Shacham-Diamand et al., J. Electrochem. Soc., 1993, where the charge is our assumption). Ag⁺'s and Cs⁺'s are 56% and 35% under measurements that may include an ion's injection or its release from a trap.", "known_errors": "Cells' barriers scatter by a median 21% of their mean. A missed chain leaves a barrier too high, and a missed site too low. Searched twice as hard from another seed, 11 barriers under 2.8 eV moved by a mean of 7% (37% at worst). Higher ones are usually too high: 11 moved by a mean of 12% (39% at worst), mostly downwards. The RPA, at r²SCAN's structures, differed from 113 full shells' barriers by a mean of 4%, and VASP's r²SCAN from 14 barriers by 1%. In cells four times as large, 9 barriers at charge +1 moved by a mean of 1.4%, and 3 other saddles weren't found again. Real films have rarer and deeper traps, and other defects, than a few small cells do.", "film_alone": {"atoms_in_a_cell": {"O": 72, "Si": 36}, "density_g_per_cm3": 2.24, "r²SCAN_permittivity_at_Γ_as_a_median_of_three_cells": {"static": 3.82, "optical": 2.14}, "gap_at_Γ_eV": {"r²SCAN": 6.39, "r²SCAN+rVV10": 6.27, "PBEsol": 5.66, "HSE06": 7.5, "DD-PBE0": 10.58}}, "definitions": "A cell's barrier is the highest top on the lowest chain of hops found that takes the guest from its lowest site to a site at least 10 Å away, and counts from the lowest site. The search, in r²SCAN, pulled the guest from the low sites in many directions, ran elastic bands between some of them, converged the saddles that mattered, and relaxed to both sides of each. The other methods were run only at the first site and r²SCAN's one or two highest tops, so they can miss their own highest. It's that atom's own barrier, with no field and no other defect. The charge is the whole cell's, and the barrier has no correction for its images. The film's strain energy is that of its atoms as they stand, with the guest taken away, over the untouched film. Its lasting change compares the last site with the first, each emptied and relaxed. Two of the film's atoms count as bonded up to 0.33 Å over their covalent radii's sum, unless both are Si, Ge, B or P and they share two or more N, O or C neighbours. A bond is listed as broken or made only if their distance also changes by over 0.5 Å, and a metal's contacts with metals, Si or Ge aren't listed.", "this_charge's_mean_energy_over_the_stablest_at_mid-gap_eV": {"r²SCAN": 0.0, "HSE06": 0.0}, "mean_barrier_eV": {"r²SCAN": 0.81, "r²SCAN+rVV10": 0.8, "PBEsol": 0.7, "HSE06": 0.81, "DD-PBE0": 0.79}, "methods_spread_percent_of_r²SCAN's": 14, "methods_agree_on_the_cells'_order": false, "rates": {"about": "log₁₀ of the rate a second of such a move, from each method's mean barrier, with an assumed prefactor of 10¹³ a second, no field, and the film and the charge unchanged. An error of 0.2 eV is 1.5 powers of ten at 400 °C.", "100 °C": {"r²SCAN": 2.1, "r²SCAN+rVV10": 2.2, "PBEsol": 3.5, "HSE06": 2.1, "DD-PBE0": 2.3, "r²SCAN's_slowest_and_fastest_cells": [-1.5, 7.6]}, "400 °C": {"r²SCAN": 6.9, "r²SCAN+rVV10": 7.0, "PBEsol": 7.8, "HSE06": 6.9, "DD-PBE0": 7.1, "r²SCAN's_slowest_and_fastest_cells": [5.0, 10.0]}}, "by_cell": {"cell 1": {"search": "222 pulls and 3 bands met 40 sites and 8 converged saddles, in 5,114 force calls, of which the last 3,752 gained little or nothing.", "barrier_eV": {"r²SCAN": 0.92, "r²SCAN+rVV10": 0.91, "PBEsol": 0.75, "HSE06": 0.92, "DD-PBE0": 0.84}, "r²SCAN": {"lowest_site": {"film's_bonds_changed": "none", "neighbours_Å": "O 2.39", "guest's_Bader_charge_e": 0.89, "cell's_moment_μB": 1.0, "guest's_Hirshfeld_moment_μB": 0.74, "highest_filled_level": {"over_the_film's_valence_edge_eV": 2.7, "share_on_the_guest": 0.69}, "lowest_empty_level": {"over_the_film's_valence_edge_eV": 4.2, "share_on_the_guest": 0.6}, "film's_strain_energy_eV": 0.42, "atoms_within_3.6_Å_of_the_guest_xyz": "O 1.52 0.67 1.72; O -0.56 2.57 0.43; O 0.45 -3.07 -0.04; O -2.98 -0.32 -1.01; O -1.63 1.56 -2.38; O -1.65 -2.43 -1.48; O -0.50 -0.23 3.27; Si 1.08 0.06 3.21; O 1.41 2.82 -1.25; O 0.66 0.82 -3.36; Si -3.00 1.19 -1.58"}, "highest_top": {"distance_from_the_lowest_site_Å": 7.3, "film's_bonds_changed_since_then": "none", "neighbours_Å": "O 2.35, O 2.36, O 2.62", "guest's_Bader_charge_e": 0.86, "cell's_moment_μB": 1.0, "guest's_Hirshfeld_moment_μB": 0.73, "highest_filled_level": {"over_the_film's_valence_edge_eV": 3.04, "share_on_the_guest": 0.67}, "lowest_empty_level": {"over_the_film's_valence_edge_eV": 4.72, "share_on_the_guest": 0.62}, "film's_strain_energy_eV": 0.87, "atoms_within_3.6_Å_of_the_guest_xyz": "O 1.11 -1.85 -0.94; O 1.84 0.46 -1.41; O -1.73 -0.83 1.80; O -0.55 2.61 -0.81; O -2.60 1.07 0.22; Si 1.88 -1.02 -2.12; Si -1.82 2.52 0.21; Si -0.77 -0.69 3.14; O 0.58 -1.57 2.90; Si -3.08 -0.04 1.33; O -1.21 2.67 1.67; O -0.42 0.88 3.41"}, "hops": [{"top_eV": 0.52, "neighbours_at_the_top_Å": "O 2.42, O 2.60", "next_site_eV": 0.08, "neighbours_there_Å": "O 2.39, O 2.51", "guest_moves_Å": 5.4, "film's_largest_move_Å": 0.3, "lesser_sites_passed": 2}, {"top_eV": 0.25, "neighbours_at_the_top_Å": "O 2.57", "next_site_eV": 0.01, "neighbours_there_Å": "O 2.47, O 2.63", "guest_moves_Å": 2.1, "film's_largest_move_Å": 0.2, "lesser_sites_passed": 1}, {"top_eV": 0.92, "neighbours_at_the_top_Å": "O 2.35, O 2.36, O 2.62", "next_site_eV": 0.16, "neighbours_there_Å": "O 2.48, O 2.62", "guest_moves_Å": 6.3, "film's_largest_move_Å": 0.4, "lesser_sites_passed": 3}, {"top_eV": 0.81, "neighbours_at_the_top_Å": "O 2.37, O 2.60", "next_site_eV": 0.31, "neighbours_there_Å": "O 2.54, O 2.57", "guest_moves_Å": 4.7, "film's_largest_move_Å": 0.3}], "film's_bonds_changed_at_the_end": "none", "lasting_change_in_the_film_eV": 0.0}}, "cell 2": {"search": "215 pulls and 4 bands met 33 sites and 6 converged saddles, in 4,442 force calls, of which the last 3,718 gained little or nothing.", "barrier_eV": {"r²SCAN": 1.07, "r²SCAN+rVV10": 1.04, "PBEsol": 0.96, "HSE06": 1.09, "DD-PBE0": 1.05}, "r²SCAN": {"lowest_site": {"film's_bonds_changed": "none", "neighbours_Å": "O 2.38, O 2.51", "guest's_Bader_charge_e": 0.86, "cell's_moment_μB": 1.0, "guest's_Hirshfeld_moment_μB": 0.8, "highest_filled_level": {"over_the_film's_valence_edge_eV": 2.57, "share_on_the_guest": 0.76}, "lowest_empty_level": {"over_the_film's_valence_edge_eV": 4.36, "share_on_the_guest": 0.7}, "film's_strain_energy_eV": 0.42, "atoms_within_3.6_Å_of_the_guest_xyz": "O -1.33 -1.50 1.29; O 1.50 -0.23 2.00; O -1.95 -0.70 -1.89; O 2.11 0.71 -2.18; O -0.31 1.16 -2.98; O 3.25 0.52 0.28; Si 3.05 -0.55 1.47; O -0.68 -0.15 3.42; Si -1.93 -0.92 2.76; Si -2.06 -2.80 0.52; Si -1.37 -0.02 -3.28"}, "highest_top": {"distance_from_the_lowest_site_Å": 4.8, "film's_bonds_changed_since_then": "none", "neighbours_Å": "O 2.36, O 2.42, O 2.55", "guest's_Bader_charge_e": 0.85, "cell's_moment_μB": 1.0, "guest's_Hirshfeld_moment_μB": 0.77, "highest_filled_level": {"over_the_film's_valence_edge_eV": 2.81, "share_on_the_guest": 0.72}, "lowest_empty_level": {"over_the_film's_valence_edge_eV": 4.22, "share_on_the_guest": 0.57}, "film's_strain_energy_eV": 0.76, "atoms_within_3.6_Å_of_the_guest_xyz": "O 0.73 -2.23 0.29; O 2.39 -0.32 0.25; O -2.37 0.92 0.07; Si -1.81 2.46 -0.06; O -0.75 2.75 1.11; Si 2.36 -1.97 0.09; O -0.98 2.56 -1.45; O -1.68 -2.73 -0.71; O 2.44 2.23 -0.58; Si -0.42 -3.39 0.05; Si 3.24 1.09 0.26"}, "hops": [{"top_eV": 0.53, "neighbours_at_the_top_Å": "O 2.36, O 2.57", "next_site_eV": 0.39, "neighbours_there_Å": "O 2.39", "guest_moves_Å": 3.4, "film's_largest_move_Å": 0.2}, {"top_eV": 0.51, "top_is": "a site with next to no barrier beside it", "neighbours_at_the_top_Å": "O 2.41", "next_site_eV": 0.28, "neighbours_there_Å": "O 2.47", "guest_moves_Å": 4.7, "film's_largest_move_Å": 0.2, "lesser_sites_passed": 4}, {"top_eV": 1.07, "neighbours_at_the_top_Å": "O 2.36, O 2.42, O 2.55", "next_site_eV": 0.36, "neighbours_there_Å": "O 2.49, O 2.57", "guest_moves_Å": 5.8, "film's_largest_move_Å": 0.3, "lesser_sites_passed": 2}, {"top_eV": 0.59, "neighbours_at_the_top_Å": "O 2.43", "next_site_eV": 0.49, "neighbours_there_Å": "O 2.37, O 2.58", "guest_moves_Å": 3.1, "film's_largest_move_Å": 0.3, "lesser_sites_passed": 2}], "film's_bonds_changed_at_the_end": "none", "lasting_change_in_the_film_eV": 0.0}}, "cell 3": {"search": "235 pulls and 11 bands met 35 sites and 9 converged saddles, in 4,788 force calls, of which the last 3,620 gained little or nothing.", "barrier_eV": {"r²SCAN": 0.85, "r²SCAN+rVV10": 0.83, "PBEsol": 0.71, "HSE06": 0.88, "DD-PBE0": 0.9}, "r²SCAN": {"lowest_site": {"film's_bonds_changed": "none", "neighbours_Å": "O 2.40, O 2.40", "guest's_Bader_charge_e": 0.86, "cell's_moment_μB": 1.0, "guest's_Hirshfeld_moment_μB": 0.79, "highest_filled_level": {"over_the_film's_valence_edge_eV": 2.41, "share_on_the_guest": 0.75}, "lowest_empty_level": {"over_the_film's_valence_edge_eV": 4.12, "share_on_the_guest": 0.63}, "film's_strain_energy_eV": 0.46, "atoms_within_3.6_Å_of_the_guest_xyz": "O 1.14 -1.05 1.84; O -1.81 -0.64 1.44; O -3.19 0.38 -0.45; Si -3.21 -0.87 0.57; Si 1.14 -0.09 3.19; O -2.22 2.34 1.08; Si 1.79 -2.55 1.49; O -0.42 0.17 3.49; O 2.81 -2.20 0.30"}, "highest_top": {"distance_from_the_lowest_site_Å": 9.1, "film's_bonds_changed_since_then": "none", "neighbours_Å": "O 2.37", "guest's_Bader_charge_e": 0.86, "cell's_moment_μB": 1.0, "guest's_Hirshfeld_moment_μB": 0.77, "highest_filled_level": {"over_the_film's_valence_edge_eV": 2.83, "share_on_the_guest": 0.72}, "lowest_empty_level": {"over_the_film's_valence_edge_eV": 4.16, "share_on_the_guest": 0.59}, "film's_strain_energy_eV": 0.65, "atoms_within_3.6_Å_of_the_guest_xyz": "O 2.14 -0.86 0.56; O -1.81 0.74 -1.87; O 1.59 1.37 1.80; O 1.26 -2.08 -1.56; O -0.83 2.96 -0.66; Si -2.16 2.09 -1.04; O -1.04 -1.58 -2.57; Si 2.69 0.15 1.74; Si 2.19 -2.34 -0.23; O -0.85 1.42 2.77; O -2.84 1.56 0.34; Si -2.37 -0.73 -2.30; O -3.01 -1.52 -1.05"}, "hops": [{"top_eV": 0.84, "neighbours_at_the_top_Å": "O 2.45, O 2.46, O 2.56", "next_site_eV": 0.16, "neighbours_there_Å": "O 2.53, O 2.59", "guest_moves_Å": 7.0, "film's_largest_move_Å": 0.2, "lesser_sites_passed": 2}, {"top_eV": 0.35, "neighbours_at_the_top_Å": "O 2.51, O 2.57", "next_site_eV": 0.22, "neighbours_there_Å": "O 2.45, O 2.49", "guest_moves_Å": 1.7, "film's_largest_move_Å": 0.3}, {"top_eV": 0.41, "neighbours_at_the_top_Å": "O 2.62", "next_site_eV": 0.24, "neighbours_there_Å": "O 2.53, O 2.60", "guest_moves_Å": 2.0, "film's_largest_move_Å": 0.3}, {"top_eV": 0.85, "neighbours_at_the_top_Å": "O 2.37", "next_site_eV": 0.46, "neighbours_there_Å": "O 2.57, O 2.58", "guest_moves_Å": 4.7, "film's_largest_move_Å": 0.2, "lesser_sites_passed": 1}], "film's_bonds_changed_at_the_end": "none", "lasting_change_in_the_film_eV": 0.0}}, "cell 4": {"search": "240 pulls and 15 bands met 43 sites and 20 converged saddles, in 5,004 force calls, of which the last 3,728 gained little or nothing.", "barrier_eV": {"r²SCAN": 0.4, "r²SCAN+rVV10": 0.44, "PBEsol": 0.4, "HSE06": 0.34, "DD-PBE0": 0.35}, "r²SCAN": {"lowest_site": {"film's_bonds_changed": "none", "neighbours_Å": "O 2.50, O 2.55", "guest's_Bader_charge_e": 0.88, "cell's_moment_μB": 1.0, "guest's_Hirshfeld_moment_μB": 0.8, "highest_filled_level": {"over_the_film's_valence_edge_eV": 2.47, "share_on_the_guest": 0.75}, "lowest_empty_level": {"over_the_film's_valence_edge_eV": 4.08, "share_on_the_guest": 0.62}, "film's_strain_energy_eV": 0.42, "atoms_within_3.6_Å_of_the_guest_xyz": "O -1.71 0.93 1.57; O 1.81 0.51 1.72; O -2.66 0.49 -0.69; Si -2.93 1.44 0.60; O 3.17 -1.01 0.21; Si 1.19 1.21 3.08; O -0.17 0.49 3.51"}, "highest_top": {"distance_from_the_lowest_site_Å": 5.1, "film's_bonds_changed_since_then": "none", "neighbours_Å": "O 2.40, O 2.61", "guest's_Bader_charge_e": 0.86, "cell's_moment_μB": 1.0, "guest's_Hirshfeld_moment_μB": 0.85, "highest_filled_level": {"over_the_film's_valence_edge_eV": 2.29, "share_on_the_guest": 0.81}, "lowest_empty_level": {"over_the_film's_valence_edge_eV": 3.41, "share_on_the_guest": 0.68}, "film's_strain_energy_eV": 0.51, "atoms_within_3.6_Å_of_the_guest_xyz": "O -0.15 -1.24 2.05; O -2.23 -1.13 0.76; O 1.63 0.58 2.65; Si -1.79 -1.42 2.29; O 2.17 2.43 1.00; Si 1.01 -0.80 3.17; Si -3.28 -1.09 -0.50; O -3.46 0.48 -0.79"}, "hops": [{"top_eV": 0.13, "top_is": "a site with next to no barrier beside it", "neighbours_at_the_top_Å": "O 2.35, O 2.60", "next_site_eV": 0.05, "neighbours_there_Å": "O 2.47", "guest_moves_Å": 2.4, "film's_largest_move_Å": 0.2, "lesser_sites_passed": 1}, {"top_eV": 0.32, "neighbours_at_the_top_Å": "O 2.40, O 2.60", "next_site_eV": 0.17, "neighbours_there_Å": "O 2.63", "guest_moves_Å": 3.3, "film's_largest_move_Å": 0.2, "lesser_sites_passed": 1}, {"top_eV": 0.4, "neighbours_at_the_top_Å": "O 2.40, O 2.61", "next_site_eV": 0.17, "neighbours_there_Å": "O 2.40, O 2.44", "guest_moves_Å": 5.6, "film's_largest_move_Å": 0.2, "lesser_sites_passed": 1}, {"top_eV": 0.22, "neighbours_at_the_top_Å": "O 2.39, O 2.46", "next_site_eV": 0.15, "neighbours_there_Å": "O 2.44, O 2.51", "guest_moves_Å": 2.0, "film's_largest_move_Å": 0.3, "lesser_sites_passed": 1}, {"top_eV": 0.25, "neighbours_at_the_top_Å": "O 2.34", "next_site_eV": 0.17, "neighbours_there_Å": "O 2.50, O 2.61", "guest_moves_Å": 1.4, "film's_largest_move_Å": 0.3}, {"top_eV": 0.38, "neighbours_at_the_top_Å": "O 2.46, O 2.56", "next_site_eV": 0.17, "neighbours_there_Å": "O 2.44, O 2.56", "guest_moves_Å": 3.8, "film's_largest_move_Å": 0.2, "lesser_sites_passed": 1}], "film's_bonds_changed_at_the_end": "none", "lasting_change_in_the_film_eV": 0.0}}}, "run_times": ["further relaxations at one charge, in r²SCAN at the searches' cutoff, in our DFT code, 4 runs (109 atoms): 71 to 99 s each on one H200.", "a stretch of the search for hops, in r²SCAN at the searches' cutoff, in our DFT code, 4 runs (109 atoms): 982 to 1,194 s each on one H200.", "bands that could complete a lower chain, in r²SCAN at the searches' cutoff, in our DFT code (109 atoms): 39 s on one H100.", "single points in r²SCAN, with the search for lower states, in our DFT code, 12 runs (108 to 109 atoms): 96 to 532 s each on 8 vCPUs (AMD EPYC).", "single points in r²SCAN, then r²SCAN+rVV10, then PBEsol, with the search for lower states, in our DFT code, 11 runs (109 atoms): 149 to 221 s each on 8 vCPUs (AMD EPYC).", "single points in HSE06, then DD-PBE0, with the search for lower states, in our DFT code, 3 runs (109 atoms): 22 to 25 s each on one H100.", "single points in HSE06, then DD-PBE0, with the search for lower states, in our DFT code, 8 runs (109 atoms): 21 to 28 s each on one H200.", "relaxations of the film with the guest taken out, in r²SCAN at the searches' cutoff, in our DFT code, 4 runs (108 atoms): 84 to 121 s each on 4 vCPUs (AMD EPYC)."]}